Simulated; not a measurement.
{"formula": "Tl4CeTe4", "space_group": "C2/m", "property": "electric field gradients and quadrupole couplings", "method": {"name": "r²SCAN+rVV10", "program": "dft", "known_error": "In our tests on 74 crystals, 83 quadrupole couplings of various elements lay typically 10% from the measured ones, and within 25% four times in five, though small ones can be far off."}, "notes": ["The gradients are for atoms at rest. Vzz is the tensor's principal value of largest size. A site's number counts its element's sites in the structure's order.", "Spin–orbit coupling is left out, which can move the gradients at and beside Tl, Ce and Te. In our tests it moved some heavy elements' by next to nothing, and Bi's in Bi₂Se₃ by over half.", "We haven't compared a gradient at Tl1 and Tl2 with measurement, so the known error doesn't cover it.", "The remaining notes are on the crystal's structure and ground state.", "r²SCAN leaves the 4f electron of trivalent Ce at the Fermi level, which can make an insulator a metal. A partly filled 4f shell has several states in r²SCAN, and a calculation can end in one that is up to 0.1 eV per atom above the lowest.", "With spin–orbit coupling a gap in r²SCAN+rVV10 is usually too narrow, so it needn't be nearer the real one than the gap without."], "caution": "Some of these results are doubtful; see the notes after them.", "structure": {"cell": {"a": 14.636, "b": 4.586, "c": 10.932, "beta": 119.53}, "sites": [["Tl", "4i", 0.1862, 0, 0.7519], ["Tl", "4i", 0.4251, 0, 0.5962], ["Ce", "2a", 0, 0, 0], ["Te", "4i", 0.1746, 0, 0.3059], ["Te", "4i", 0.387, 0, 0.064]], "relaxed_in": "r²SCAN+rVV10", "starting_structure": "a calculated one from the Alexandria database"}, "values": {"sites": {"Tl1": {"Vzz_1e21_V_per_m2": -3.33, "asymmetry": 0.34}, "Tl2": {"Vzz_1e21_V_per_m2": 8.06, "asymmetry": 0.87}, "Ce": {"Vzz_1e21_V_per_m2": null}, "Te1": {"Vzz_1e21_V_per_m2": -14.2, "asymmetry": 0.2, "Vzz_axis": "towards a neighbouring Ce"}, "Te2": {"Vzz_1e21_V_per_m2": 12.3, "asymmetry": 0.25, "Vzz_axis": "towards a neighbouring Tl"}}}, "ground_state": {"method": "r²SCAN+rVV10", "program": "dft", "energy_above_hull_meV_per_atom": 47, "magnetic_order": "none"}, "notes_on_the_results": {"notes": ["In 10²¹ V/m², Vzz comes out as +5.28 (asymmetry 0.61) at Ce. That isn't given as a value, since the f shell may be partly filled, and this calculation can't be relied on for which of its orbitals are filled.", "By Löwdin's projections, Te1's p orbital along the axis of Vzz holds 1.50 electrons, and the two across it 1.42 each on average; Te2's p orbital along the axis of Vzz holds 1.40 electrons, and the two across it 1.48 each on average. These counts move charge from anions to cations, so they compare only between sites with like neighbours, and to about 0.03 electron. In our tests an imbalance of under 0.2 electron followed the gradient poorly.", "Where the asymmetry is near 1, Vzz's sign and axis say little.", "The remaining notes are on the crystal's structure and ground state.", "In r²SCAN+rVV10, a gap as narrow as this crystal's is often half the real one, or less.", "Its Ce comes out tetravalent, with no moment, which is doubtful in a compound without N, O, F or Cl: in our tests Ce was trivalent in all 30 such compounds that had a gap and a measured structure, though most of their formulas ask for that. So the real crystal, if it exists, may have moments on Ce, and then a narrower gap or none, whatever the method's usual error."]}, "run_times": {"this_property": ["r²SCAN+rVV10 single point with electric field gradients (9 atoms, 120 k-points): 1.7 min on 4 vCPUs (Intel Xeon).", "r²SCAN+rVV10 single point (9 atoms, 120 k-points): 59 s on 4 vCPUs (AMD EPYC).", "Together these used 11 vCPU-minutes."]}}